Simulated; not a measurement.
{"material": "amorphous Ge₂₁Te₅₀Se₂₉", "nominal_atomic_percent": {"Ge": 21.0, "Se": 29.0, "Te": 50.0}, "how_its_cells_were_made": "A learned potential (a NEP) cooled 6 melts of about 100 atoms (starting temperature 1200 K) at 0.7 K/ps, under 0.3 GPa, and another, PET-MAD, annealed them. VASP, in r²SCAN+rVV10 without spin, then relaxed each glass's atoms and volume at 0 K. The melts were cooled under a load, which was chosen to bring six trial glasses near their measured densities. So fast a quench leaves more disorder than a real glass has, and the composition may really crystallise or unmix.", "cells": 6, "density": {"method": "The volume that VASP's r²SCAN+rVV10 gave after the learned potential's quench.", "known_error": "It was about 4% under the measured density in 32 chalcogenide glasses and films.", "g_per_cm3": 4.99}, "thermal_conductivity": {"method": "Calculated by the harmonic theory of Allen and Feldman, in r²SCAN+rVV10 without spin, by our plane-wave PAW DFT code. That relaxed each cell's atoms again at its volume, to 0.003 eV/Å, and found its force constants by perturbation theory, at 300 eV and Γ. They were interpolated to 4×4×4 wavevectors, with the long-ranged forces of the Born charges. Those forces are left out in cells 1, 5 and 6, where the filled and empty levels at that k-point, which may be a defect's, lie within 0.5 eV, and the levels there are smeared by 0.05 eV. A mode's diffusivity sums its couplings to the others by the heat flux, and we gave that sum's delta function a Gaussian's standard deviation of 0.3 to 0.31 meV, which is four spacings of the lower half of the modes. The modes have Bose–Einstein statistics, and the structure is frozen at every temperature. Anharmonicity, the long free paths of sound waves, any electrons' heat and a film's interfaces are left out.", "known_error": "It usually reads low, and it failed its check on changes. For about 35 chalcogenide glasses and films at room temperature, it gave a median of about 0.75 of the measured value, and 0.6 to 1.15 for eight in ten. Most bulk selenides read about 0.7, as did Ge₂Sb₂Te₅, the best-measured film, while one laboratory's films and two Te-rich glasses mostly read high. It followed the changes among bulk Ge–Ga–Se glasses, but among like tellurides it did worse than assuming none. Other temperatures are unchecked, and many such glasses soften or crystallise below 600 K.", "numerical_tests": "In tests on about ten chalcogenide cells, another k-point moved the value at 300 K by up to 4%, and the recommended 500 eV by about 1% at most. Leaving out the Born charges' forces lowered it by 2 to 6%. VASP's force constants, with our own sum, gave 7% more in one cell. Twice the atoms moved GeSe₂'s by −1 ± 3%.", "at_300_k_w_per_m_k": 0.126, "its_standard_error_over_the_cells": 0.004, "by_cell_at_300_k_w_per_m_k": {"1": 0.136, "2": 0.129, "3": 0.111, "4": 0.134, "5": 0.113, "6": 0.132}, "thermal_diffusivity_at_300_k_mm2_per_s": 0.107, "by_temperature_w_per_m_k": {"100 K": 0.118, "150 K": 0.123, "200 K": 0.125, "250 K": 0.126, "300 K": 0.126, "400 K": 0.127, "500 K": 0.127, "600 K": 0.127}}, "minimum_thermal_conductivity": {"method": "Cahill and Pohl's formula, for comparison, with the speeds of sound from Voigt's averages of VASP's r²SCAN+rVV10 elastic constants. For those a learned potential proposed how the ions follow a strain.", "known_error": "It reads high. For about 35 chalcogenides, the value at 300 K was a median 1.3 times the measured one, and 1.1 to 2.1 for eight in ten. Such cells' Young's moduli average about 14% under the measured ones, so the speeds are probably a little low.", "longitudinal_and_transverse_speeds_km_per_s": [2.13, 1.13], "at_300_k_w_per_m_k": 0.23, "at_high_temperature_w_per_m_k": 0.23}, "thermodynamics": {"method": "Our harmonic sums over the same r²SCAN+rVV10 modes of our DFT code, at constant volume.", "known_error": "They weren't checked against measurements. They leave out anharmonicity, expansion, the glass transition and the configurational entropy.", "heat_capacity_j_per_g_k": {"100 K": 0.185, "150 K": 0.212, "200 K": 0.225, "250 K": 0.231, "300 K": 0.235, "400 K": 0.239, "500 K": 0.241, "600 K": 0.242}, "vibrational_entropy_at_300_k_j_per_k_and_mole_of_atoms": 45.9, "zero_point_energy_mev_per_atom": 22.5}, "vibrations": {"method": "Our sums over the same harmonic r²SCAN+rVV10 modes and Allen–Feldman diffusivities of our DFT code, with the cells pooled. A participation ratio is 1 where all atoms share a mode's energy equally.", "known_error": "They weren't checked against measurements. In four cells of various glasses, VASP's wavenumbers agreed within about 5 cm⁻¹ (root mean square). So small a cell describes the lowest band poorly, and overstates a localised mode's participation ratio.", "columns": ["per cent of the modes", "their mean diffusivity in mm²/s", "per cent of the conductivity at 300 K", "their mean participation ratio at Γ", "per cent of the infrared intensity at Γ, by the Born charges of cells 2, 3 and 4"], "by_wavenumber_per_cm": {"0 to 20": [4.0, 0.408, 15.7, 0.34, 0.7], "20 to 40": [11.3, 0.258, 28.3, 0.43, 2.4], "40 to 60": [13.5, 0.177, 23.0, 0.44, 4.5], "60 to 80": [13.6, 0.127, 16.5, 0.44, 6.6], "80 to 100": [11.2, 0.083, 8.9, 0.36, 6.0], "100 to 120": [5.5, 0.044, 2.3, 0.26, 4.6], "120 to 140": [4.4, 0.022, 0.9, 0.14, 4.0], "140 to 160": [5.5, 0.016, 0.8, 0.1, 6.9], "160 to 180": [6.5, 0.016, 0.9, 0.12, 5.1], "180 to 200": [3.6, 0.007, 0.2, 0.06, 3.7], "200 to 220": [3.3, 0.005, 0.1, 0.05, 6.1], "220 to 240": [4.2, 0.011, 0.4, 0.06, 9.7], "240 to 260": [5.1, 0.021, 0.9, 0.12, 20.0], "260 to 280": [3.7, 0.014, 0.4, 0.1, 8.3], "280 to 300": [3.5, 0.015, 0.4, 0.09, 9.2], "300 to 320": [1.1, 0.008, 0.1, 0.06, 2.2]}}, "dielectric_response": {"method": "Perturbation theory in r²SCAN+rVV10 by our DFT code, on one shifted k-point, with the ions' part from the harmonic modes at Γ. One soft mode can dominate that part in a cell, so these are medians over cells 2, 3 and 4.", "known_error": "These weren't checked against measurements, and defect levels in a quenched cell's gap can inflate them. In 99 chalcogenide cells the electronic constant was a median 6% above that of a method in VASP, and the static one 9%. In cells 2, 3 and 4, the program warned that the k-points may be too few for this response.", "electronic_dielectric_constant": 11.3, "static_dielectric_constant": 20.5, "mean_born_charges_e": {"Ge": 2.38, "Se": -1.51, "Te": -0.12}}, "run_times": ["r²SCAN+rVV10 relaxation, perturbation theory and Allen–Feldman sums in our DFT code, 3 runs (100 atoms): 3,069 to 3,650 s each on 16 vCPUs (AMD EPYC, Intel Xeon).", "r²SCAN+rVV10 relaxation, perturbation theory with a field and Allen–Feldman sums in our DFT code, 3 runs (100 atoms): 2,323 to 3,265 s each on 16 vCPUs (AMD EPYC)."]}